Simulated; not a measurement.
{"formula": "La6BO6N3", "space_group": "Cmcm", "property": "elastic stiffness", "method": {"name": "r²SCAN, from the stresses under strains of about 1% with the atoms relaxed, at 0 K", "program": "dft", "known_error": "In our tests of r²SCAN on semiconductors and insulators without moments, the bulk modulus was typically 6% from the measured one (167 crystals), and the shear modulus 4%, mostly too high (57)."}, "notes": ["The constants are the independent ones, in Voigt's notation, with x along a and y in the plane of a and b.", "The first three moduli are a polycrystal's, as Hill's means of Reuss's and Voigt's bounds, and they give the sound speeds and the Debye temperature. The hydrostatic bulk modulus is a single crystal's, in the limit of zero pressure. The minimum conductivity is Cahill's estimate of what vibrations alone would carry in the same solid fully disordered, at high temperature, and isn't the crystal's.", "An elastically stable crystal can still have unstable vibrations.", "The remaining notes are on the crystal's structure and ground state.", "The gap in r²SCAN is typically 20 to 30% too narrow, by our tests."], "structure": {"cell": {"a": 3.671, "b": 25.01, "c": 10.969}, "sites": [["La", "4c", 0, 0.0479, 0.25], ["La", "4c", 0, 0.8009, 0.25], ["La", "8f", 0, 0.1872, 0.0689], ["La", "8f", 0, 0.4322, 0.0659], ["B", "4c", 0, 0.6406, 0.25], ["O", "4a", 0, 0, 0], ["O", "4c", 0, 0.4873, 0.25], ["O", "8f", 0, 0.1235, 0.6069], ["O", "8f", 0, 0.2827, 0.0916], ["N", "4c", 0, 0.6993, 0.25], ["N", "8f", 0, 0.389, 0.6341]], "relaxed_in": "r²SCAN", "starting_structure": "a measured one from the Crystallography Open Database"}, "values": {"bulk_modulus_GPa": 136, "shear_modulus_GPa": 57.8, "young_modulus_GPa": 152, "poisson_ratio": 0.31, "elastically_stable": true, "elastic_constants_GPa": {"C11": 234, "C12": 102, "C13": 65.5, "C22": 243, "C23": 93.2, "C33": 232, "C44": 67.1, "C55": 29.4, "C66": 61.1}, "density_g_per_cm3": 6.48, "hydrostatic_bulk_modulus_GPa": 136, "bulk_modulus_bounds_GPa": [136, 137], "shear_modulus_bounds_GPa": [54.1, 61.4], "universal_anisotropy_index": 0.69, "bulk_over_shear_modulus": 2.36, "young_moduli_along_x_y_z_GPa": [187, 179, 193], "linear_compressibilities_along_x_y_z_per_TPa": [2.66, 1.93, 2.78], "longitudinal_sound_speed_km_per_s": 5.74, "transverse_sound_speed_km_per_s": 2.99, "mean_sound_speed_km_per_s": 3.34, "debye_temperature_K": 397, "minimum_lattice_thermal_conductivity_W_per_m_K": 1.0}, "measured": ["Measured: density 6.437 g/cm³ (orthorhombic, calculated from X-ray cell)."], "ground_state": {"method": "r²SCAN", "program": "dft", "energy_above_hull_meV_per_atom": 0, "magnetic_order": "none"}, "run_times": {"this_property": ["r²SCAN relaxation in a fixed cell for the elastic constants, 7 runs (32 atoms, 40 k-points): from 29 s (4 steps) to 43 s (6 steps) on 16 vCPUs (AMD EPYC), summing to 4.3 min."]}}